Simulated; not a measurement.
{"formula": "Ca7NbSi4O17F", "space_group": "Pc", "property": "surface energy and band edges", "of": {"face": "(0 1 0)", "terminations": ["Ca, with F at 0.85 Å, 2 O at 1.35 Å, Ca at 1.74 Å and Ca at 2.14 Å beneath it as cut", "Ca, with O at 1.20 Å, O at 1.29 Å, 2 O at 1.38 Å, O at 1.56 Å and Ca at 2.07 Å beneath it as cut"]}, "method": {"name": "r²SCAN on a slab", "program": "dft"}, "notes": ["The cut isn't flat, but goes round some atoms.", "The cut breaks 22.6 Ca–O (2.28 to 2.79 Å) and 1.3 Ca–F (2.31 Å) bonds per nm², for the two new faces together.", "The slab's two sides differ, so its energy and stress are their means, and any pair of numbers is in the order of the terminations.", "The slab is bare and stoichiometric. A learned potential (PET-OMat) chose its cut.", "The remaining notes are on the crystal's structure and ground state.", "In a wide-gap oxide of Ti, V, Nb, Ta, Mo or W, the gap in r²SCAN is typically 0 to 15% below the measured edge of absorption, by our tests."], "caution": "Some of these results are doubtful; see the notes after them.", "structure": {"cell": {"a": 7.382, "b": 10.436, "c": 10.824, "beta": 109.7}, "sites": [["Ca", "2a", 0, 0.1197, 0], ["Ca", "2a", 0.1358, 0.3345, 0.7345], ["Ca", "2a", 0.2054, 0.1479, 0.3773], ["Ca", "2a", 0.3299, 0.3643, 0.152], ["Ca", "2a", 0.5132, 0.1294, 0.9783], ["Ca", "2a", 0.647, 0.3466, 0.7478], ["Ca", "2a", 0.7135, 0.1677, 0.3908], ["Nb", "2a", 0.8258, 0.3603, 0.1271], ["Si", "2a", 0.0321, 0.4321, 0.4495], ["Si", "2a", 0.3347, 0.0535, 0.6924], ["Si", "2a", 0.4492, 0.4458, 0.4323], ["Si", "2a", 0.8959, 0.0581, 0.7018], ["O", "2a", 0.0158, 0.2805, 0.4687], ["O", "2a", 0.0565, 0.2629, 0.1862], ["O", "2a", 0.1131, 0.0306, 0.6942], ["O", "2a", 0.2602, 0.4733, 0.4776], ["O", "2a", 0.3155, 0.002, 0.5481], ["O", "2a", 0.3912, 0.2021, 0.727], ["O", "2a", 0.4181, 0.4694, 0.8011], ["O", "2a", 0.4561, 0.0348, 0.3138], ["O", "2a", 0.4541, 0.2974, 0.3941], ["O", "2a", 0.6244, 0.4877, 0.5627], ["O", "2a", 0.6418, 0.271, 0.1788], ["O", "2a", 0.7518, 0.2797, 0.9635], ["O", "2a", 0.7622, 0.0058, 0.5608], ["O", "2a", 0.8745, 0.2091, 0.7253], ["O", "2a", 0.9067, 0.4871, 0.3052], ["O", "2a", 0.9031, 0.0236, 0.3302], ["O", "2a", 1.0053, 0.4953, 0.0756], ["F", "2a", 0.233, 0.2528, 0.9564]], "relaxed_in": "r²SCAN", "starting_structure": "a measured one from the Crystallography Open Database", "slab": {"atoms": 120, "thickness_A": 20.9, "surface_cell": {"a": 7.38, "b": 10.82, "gamma": 70.3}}}, "values": {"mean_surface_energy_J_per_m2": null, "ionisation_energy_eV": null, "electron_affinity_eV": null}, "ground_state": {"method": "r²SCAN", "program": "dft", "energy_above_hull_meV_per_atom": 0, "magnetic_order": "none"}, "notes_on_the_results": {"notes": ["As cut, the slab has an electric field inside, from a polar cut or from charge that passes between its sides, and it wasn't relaxed. Another termination of this face needn't have one. Such a field tilts a slab's levels, and makes its energy depend on its thickness. So its figures are unreliable, and none is given as a value."], "on_the_method": {"known_error": "None applies, since it gives no value."}}, "run_times": {"this_property": ["The learned potential PET-OMat, first guess at the structure, which DFT may not use (60 atoms): 22 s on 4 vCPUs (Intel Xeon).", "The learned potential PET-OMat, screening and relaxations of candidate slabs, 6 runs: from 10 s (at most 128 atoms) to 24 min (at most 200 atoms, 6 faces) on 16 vCPUs, summing to 65 min.", "r²SCAN single point, 23 runs: from 18 s (60 atoms, 14 k-points) to 18 min (180 atoms, 32 k-points, cell with vacuum) on 16 vCPUs (AMD EPYC), summing to 79 min.", "r²SCAN single point, 2 runs (300 atoms, 18 k-points, cell with vacuum): 14 to 16 min each on 32 vCPUs.", "r²SCAN relaxation in a fixed cell, 4 runs (cell with vacuum): from 44 s (60 atoms, 6 k-points, 9 steps) to 2.5 min (180 atoms, 4 k-points, 6 steps) on 16 vCPUs (AMD EPYC), summing to 6.5 min.", "r²SCAN single point with band energies, 3 runs: from 16 s (60 atoms, 12 k-points, bands at 1 k-point) to 6.2 min (180 atoms, 4 k-points, bands at 14 k-points, cell with vacuum) on 16 vCPUs (AMD EPYC), summing to 9.4 min.", "r²SCAN single point with band energies (60 atoms, 6 k-points, bands at 1 k-point): 34 s on 4 vCPUs (AMD EPYC).", "HSE06 single point with band energies (60 atoms, 6 k-points, bands at 3 k-points): 79 s on 16 vCPUs (AMD EPYC).", "HSE06 single point, 2 runs (cell with vacuum): 91 s (60 atoms, 4 k-points) and 2.6 min (120 atoms, 2 k-points) on 16 vCPUs (AMD EPYC).", "Together these used 60 vCPU-hours.", "These runs were for 7 cuts of its faces together."]}}